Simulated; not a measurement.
{"formula": "Ba3Ti2O7", "space_group": "Fmm2", "property": "point defect", "of": {"defect": "Nb on Ti's site"}, "method": {"name": "HSE06 supercell at one k-point, with the atoms held where r²SCAN left them after a search in PBEsol, and corrected for its size", "program": "VASP 6.6.1, with our DFT code for the band gap and the permittivities, and pydefect 0.10.1 for the correction", "known_error": "Twenty donors' levels were 0.13 eV from measured ones on average, but the eight deeper than 0.1 eV were 0.3 off and the worst 1.2."}, "notes": ["Charges from +1 to −1 were calculated, in a supercell of 108 atoms whose images lie 12.1 Å apart. There, at one mean-value k-point, away from Γ, VASP relaxed eight defect structures with PBEsol, and then, with r²SCAN, the best at each charge that the defect held. A relaxation stops, often at its first step in the second functional, once it is predicted to gain under 4 meV more in the first or 8 meV in the second, and that gain is counted. One that runs out of steps may have up to 50 meV left. The size correction (after Kumagai and Oba) uses a static permittivity of 27 to 50 by axis.", "Only the nearest neighbours are listed, so longer bonds may be left out.", "In such a compound of Ti, HSE06's gap may be too wide as well as too narrow, and the levels' depths err with it.", "The remaining notes are on the crystal's structure and ground state.", "The gap in r²SCAN is typically 20 to 30% too narrow, by our tests."], "caution": "Some of these results are doubtful; see the notes after them.", "values": {"host_band_gap_eV": 3.87, "stable_charges": [1, 0], "further_charges_may_be_stable": true, "transition_levels": [{"charges": "+1/0", "above_valence_band_eV": 3.52, "below_conduction_band_eV": 0.35}]}, "structure": {"cell": {"a": 5.697, "b": 21.234, "c": 5.714}, "sites": [["Ba", "4a", 0, 0, 0], ["Ba", "8c", 0, 0.1835, 0.0014], ["Ti", "8c", 0, 0.095, 0.4882], ["O", "4a", 0, 0, 0.5147], ["O", "8c", 0, 0.1861, 0.5142], ["O", "16e", 0.245, 0.0945, 0.2659]], "relaxed_in": "r²SCAN", "starting_structure": "a calculated one from the Materials Project"}, "ground_state": {"method": "r²SCAN", "program": "our DFT code", "energy_above_hull_meV_per_atom": 5, "magnetic_order": "none"}, "notes_on_the_results": {"notes": ["VASP then ran HSE06 on three of the defect's structures and on the perfect cell, with the atoms held. Those are the states that were stable in r²SCAN or might become so, and the hybrid hasn't tested any other charge. The valence-band top is the perfect cell's highest level, moved by r²SCAN's step from its k-point to the true top, and the gap of 3.9 eV is HSE06's by our DFT code.", "As the Fermi level rises through the gap, the defect's charge goes from +1 to 0. (+1/0) lies 3.52 eV above the valence-band top and 0.35 eV below the conduction-band bottom. No negative state was found to be stable in the gap (but no starting structure put a second electron into the first one's distortion).", "Counting from the valence-band top, the study from r²SCAN's energies, in the same gap, has (+1/0) at 3.46 eV. That study's energy at a charge of 0 isn't plain r²SCAN's, whose self-interaction tends to spread a carrier. The trapped electron's energy is taken from its orbital, as calculated in the same structure without that carrier. Not all of that study's levels are settled.", "At a charge of +1, it has 6 O at 1.97 to 2.07 Å, where Ti had 6 O at 1.89 to 2.15 Å. At a charge of 0, with one unpaired electron and 35% of the atoms' spin on one Ti, it has 6 O at 2.01 to 2.06 Å, where Ti had 6 O at 1.89 to 2.15 Å.", "With self-interaction taken out, the study in r²SCAN traps an electron 0.41 eV from the conduction-band bottom, at a charge of 0. Methods can differ by half an eV or more on such a carrier, even on one structure.", "Where Nb has a partly filled d or f shell, its levels are less sure, since its structures and spins are r²SCAN's, and a hybrid too can misplace such a shell. At a charge of −1 the extra electrons spread widely from each of the search's usual starting structures that settled in PBEsol, whose conduction band lies too low. So four distorted starting structures were relaxed again at a k-point where that band lies 0.39 eV higher. None gave a settled structure with those electrons localised in the gap. A DX centre isn't ruled out.", "These further numbers aren't settled. Another state at a charge of 0 isn't counted, since a carrier has a wide orbital, which in so small a cell gains too much by exchange with itself. If it is counted, then by HSE06's own states, at +1 and 0, (+1/0) lies 0.40 eV below the conduction-band bottom. The energy of so spread an electron depends on the cell. At its one k-point, the perfect crystal's lowest empty level lies 0.00 eV above the conduction-band bottom, and the electron gains up to 0.08 eV by exchange with itself."]}, "run_times": {"this_property": ["Our DFT code, r²SCAN single point (12 atoms, 64 k-points): 15 s on 4 vCPUs (Intel Xeon Platinum 8375C).", "Our DFT code, HSE06 single point with band energies (12 atoms, 64 k-points, bands at 2 k-points): 19 min on 16 vCPUs (AMD EPYC).", "Our DFT code, r²SCAN single point with band energies (12 atoms, 135 k-points, bands at 4 k-points): 16 s on 4 vCPUs (AMD EPYC).", "Our DFT code, r²SCAN DFPT Γ-point phonons, permittivity and Born charges with their ground state (12 atoms, 96 k-points, further k-points of its own for the field's response): 36 s on 16 vCPUs (AMD EPYC).", "pydefect, finite-size charge corrections, 15 runs: 2 to 3 s each on 4 vCPUs, summing to 34 s.", "Its runs, timed or not, include those on the perfect crystal, and the semilocal search for the defect's structures."]}}